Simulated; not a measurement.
{"formula": "SrCa3Mn3TiO12", "space_group": "Amm2", "property": "magnetic ordering temperature, exchange couplings and magnons", "method": {"name": "r²SCAN linear response, with a classical Monte Carlo", "program": "The DFT code and UppASD 6.0.2"}, "notes": ["The spins are turned slightly, with all the electrons free to relax, and the energy is mapped on E = −Σ J e·e over pairs of unit vectors, so a positive J favours parallel spins.", "The magnons are from linear spin-wave theory without anisotropy.", "The response leaves out the U with which the crystal was relaxed.", "The Curie–Weiss temperature is much rougher than an ordering temperature, and can have the wrong sign where couplings compete.", "A coupling's neighbours are the number of such pairs that an atom of its first site has, on average.", "With the same couplings, quantum spins S would have mean-field and Curie–Weiss temperatures (S + 1)/S times as large as these classical ones.", "An element's sites are numbered as they come in the structure.", "The remaining notes are on the crystal's structure and ground state.", "In our tests on oxides, the gap in r²SCAN with a U missed measured ones by 0.5 eV on average, and was about as often too wide as too narrow.", "r²SCAN+U can choose the wrong magnetic order, or give one to a crystal that really has none."], "structure": {"cell": {"a": 3.781, "b": 10.675, "c": 10.683}, "sites": [["Sr", "2a", 0, 0, 0.0005], ["Ca", "2a", 0, 0, 0.4938], ["Ca", "4d", 0, 0.2461, 0.2489], ["Mn", "2b", 0.5, 0, 0.2501], ["Mn", "4e", 0.5, 0.2485, 0.4983], ["Ti", "2b", 0.5, 0, 0.7458], ["O", "2a", 0, 0, 0.2528], ["O", "2a", 0, 0, 0.7471], ["O", "4d", 0, 0.2462, 0.4987], ["O", "4e", 0.5, 0.1236, 0.3744], ["O", "4e", 0.5, 0.1265, 0.6204], ["O", "4e", 0.5, 0.1278, 0.1275], ["O", "4e", 0.5, 0.1298, 0.8741]], "relaxed_in": "r²SCAN+U (U = 1.7 eV on Mn and 1.4 eV on Ti)", "starting_structure": "a calculated one from the Materials Project"}, "values": {"neel_temperature_K": 110, "mean_field_temperature_K": 231, "curie_weiss_temperature_K": -369, "model_keeps_the_order": true, "magnon_bandwidth_meV": 48, "fastest_magnon_speed_km_per_s": 15, "slowest_magnon_speed_km_per_s": 8.0, "mean_spins_with_what_they_induce_μB": {"Mn1": 2.93, "Mn2": 2.94}, "chief_couplings": [{"pair": "Mn1–Mn2", "distance_Å": 3.75, "neighbours": 2, "spins": "opposed", "J_meV": -16.6}, {"pair": "Mn1–Mn2", "distance_Å": 3.8, "neighbours": 2, "spins": "opposed", "J_meV": -15.9}, {"pair": "Mn1–Mn2", "distance_Å": 5.33, "neighbours": 4, "spins": "parallel", "J_meV": -1.7}, {"pair": "Mn1–Mn1", "distance_Å": 3.78, "neighbours": 2, "spins": "opposed", "J_meV": -13.2}, {"pair": "Mn2–Mn2", "distance_Å": 3.78, "neighbours": 2, "spins": "opposed", "J_meV": -18.3}, {"pair": "Mn2–Mn2", "distance_Å": 5.31, "neighbours": 1, "spins": "parallel", "J_meV": -3.1}, {"pair": "Mn2–Mn2", "distance_Å": 5.34, "neighbours": 2, "spins": "parallel", "J_meV": -3.0}]}, "ground_state": {"method": "r²SCAN+U", "program": "dft", "energy_above_hull_meV_per_atom": 55, "magnetic_order": "antiferromagnetic"}, "notes_on_the_results": {"notes": ["In this calculation it is an insulator.", "All of one atom's couplings add up to: Mn1 +74.3, Mn2 +49.3 meV. In such a sum each counts as positive where it favours this order. The model fades them out between 7 and 14 Å, and each sum is of the faded ones, though the chief couplings are given whole. In the model, parallel spins lie 77 meV per spin above this order, with the structure held.", "In the model this order is stable against every small turn, so no spiral, canting or other order lies lower.", "The response is on a k-mesh of 54 points, with a smearing of 0.05 eV.", "For Cr, Mn, Fe and Ni, r²SCAN's couplings are usually too strong (judging by Alaei et al., arXiv:2504.15764). Classical spins order too low, which partly hides that in the temperature."]}, "run_times": {"this_property": ["r²SCAN single point (40 atoms, 32 k-points, spin-polarised, light settings): 11 s on 16 vCPUs (AMD EPYC).", "r²SCAN single point with exchange couplings (40 atoms, 54 k-points, spin-polarised): 3.1 min on 16 vCPUs (AMD EPYC).", "UppASD, classical Heisenberg Monte Carlo temperature scan with the model's ground state and spin waves (6 spins and 458 couplings per cell, supercells of some thousands of spins): 98 s on 2 vCPUs (AMD EPYC).", "Together these used 57 vCPU-minutes."]}}